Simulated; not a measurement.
{"formula": "FeTaSe4", "space_group": "Pmn2_1", "property": "relaxed structure and formation energy", "method": {"name": "r²SCAN+rVV10", "program": "dft", "known_error": "On layered crystals in our tests, it missed measured formation enthalpies by 0.08 eV per atom and volumes by 1.9% on average. Its competing phases and elements may have used any of our builds. Put on one zero, their energies agreed within 0.13 meV per atom in nine of ten, but about one magnetic run in fifty ended in another state."}, "notes": ["The values with spin–orbit coupling rest on a further run, with no atom moved and the spins started along c. All the others leave it out.", "The hull is built from a list of measured and predicted phases of these elements, in the same method. Most of those were relaxed by a learned potential and then loosely by DFT, which in a few left the potential's cell as it was.", "In our tests the cohesive energies of 22 transition metals missed by 0.4 eV per atom on average, and a compound carries its elements' errors in proportion.", "A label such as Fe1 counts that element's sites, in the structure's order.", "The formation energy is relative to ferromagnetic bcc Fe, bcc Ta and trigonal Se.", "r²SCAN+rVV10 can give a metal moments that are too large, or that the real one lacks, and can choose the wrong order."], "caution": "Some of these results are doubtful; see the notes after them.", "structure": {"cell": {"a": 3.439, "b": 11.755, "c": 12.421}, "sites": [["Fe", "2a", 0, 0.0369, 0], ["Fe", "2a", 0, 0.2409, 0.49], ["Ta", "2a", 0, 0.5548, 0.9956], ["Ta", "2a", 0, 0.7584, 0.4948], ["Se", "2a", 0, 0.0596, 0.3974], ["Se", "2a", 0, 0.1788, 0.8568], ["Se", "2a", 0, 0.3557, 0.1103], ["Se", "2a", 0, 0.3828, 0.6335], ["Se", "2a", 0, 0.5591, 0.3814], ["Se", "2a", 0, 0.7061, 0.8591], ["Se", "2a", 0, 0.8558, 0.0925], ["Se", "2a", 0, 0.9102, 0.6312]], "relaxed_in": "r²SCAN+rVV10", "before_relaxation": {"source": "a guess, made by putting other elements into another crystal's structure, and relaxing or resizing it with learned potentials", "space_group": "Pm", "cell": {"a": 11.79, "b": 3.438, "c": 14.676, "beta": 90.26}, "sites": [["Fe", "1a", 0, 0, 0], ["Fe", "1a", 0.2202, 0, 0.5081], ["Fe", "1b", 0.265, 0.5, 0.0055], ["Fe", "1b", 0.4859, 0.5, 0.5029], ["Ta", "1a", 0.4872, 0, 0.0089], ["Ta", "1a", 0.7096, 0, 0.5001], ["Ta", "1b", 0.7757, 0.5, 0.9959], ["Ta", "1b", 0.9966, 0.5, 0.5119], ["Se", "1a", 0.0674, 0, 0.3967], ["Se", "1a", 0.1759, 0, 0.9171], ["Se", "1a", 0.3254, 0, 0.1146], ["Se", "1a", 0.3972, 0, 0.5912], ["Se", "1a", 0.5465, 0, 0.3941], ["Se", "1a", 0.6705, 0, 0.8941], ["Se", "1a", 0.8477, 0, 0.1111], ["Se", "1a", 0.8935, 0, 0.6143], ["Se", "1b", 0.0891, 0.5, 0.0888], ["Se", "1b", 0.1603, 0.5, 0.6172], ["Se", "1b", 0.3087, 0.5, 0.4198], ["Se", "1b", 0.4153, 0.5, 0.8937], ["Se", "1b", 0.5923, 0.5, 0.1102], ["Se", "1b", 0.6376, 0.5, 0.6153], ["Se", "1b", 0.8128, 0.5, 0.3982], ["Se", "1b", 0.9383, 0.5, 0.8909]]}}, "values": {"formation_energy_eV_per_atom": -0.627, "energy_above_hull_meV_per_atom": 20, "cohesive_energy_eV_per_atom": 4.64, "band_gap_eV": 0.0, "states_at_fermi_level_per_eV_per_atom": 0.18, "unenhanced_sommerfeld_coefficient_mJ_per_K2_per_mol_of_atoms": 0.43, "density_g_per_cm3": 7.31, "volume_Å3_per_atom": 20.92, "magnetic_order": "antiferromagnetic", "kind_of_order_is_decided_in_this_method": false, "net_moment_μB_per_formula_unit": 0.0, "formation_energy_with_spin_orbit_eV_per_atom": -0.627, "band_gap_with_spin_orbit_eV": 0.0, "states_at_fermi_level_with_spin_orbit_per_eV_per_atom": 0.17, "dimensions_of_bonding": 2, "is_polar": true, "nearest_neighbours_Å": {"Fe–Se": 2.42, "Ta–Se": 2.46}, "neighbours": {"Fe1 and Fe2": "6 Se at 2.42 to 2.45 Å and 2 Ta at 2.95 to 2.96 Å [FeSe₆ octahedron, angles 81 to 108°]", "Ta1 and Ta2": "6 Se at 2.46 to 2.74 Å and 2 Fe at 2.95 to 2.96 Å [TaSe₆ octahedron, uneven bonds, angles 81 to 105°]", "Se1 and Se7": "3 Fe at 2.42 Å", "Se2 and Se4": "1 Fe at 2.44 Å and 2 Ta at 2.54 Å", "Se3 and Se5": "3 Ta at 2.60 to 2.74 Å", "Se6 and Se8": "2 Fe at 2.45 Å and 1 Ta at 2.46 Å"}, "shortest_distances_of_other_pairs_Å": {"Fe–Fe": 3.44, "Ta–Ta": 3.44}, "lowest_mixture_of_other_formulas": [{"formula": "TaSe3", "space_group": "P2_1/m", "share_of_atoms": 0.5, "formation_energy_eV_per_atom": -0.762, "structure_is_from": "the Materials Project"}, {"formula": "Fe4Se5", "space_group": "P4/n", "share_of_atoms": 0.375, "formation_energy_eV_per_atom": -0.396, "structure_is_from": "our own calculations"}, {"formula": "TaSe2", "space_group": "P6_3/mmc", "share_of_atoms": 0.125, "formation_energy_eV_per_atom": -0.938, "structure_is_from": "the Materials Project"}], "energy_above_that_mixture_meV_per_atom": 20}, "notes_on_the_results": {"notes": ["DFT reaches this structure both by itself and after a learned potential has taken the relaxation's first steps. No distortion of lower symmetry was looked for, except any that an order of spins or orbitals brings, so the crystal may be unstable against one.", "The states at the Fermi level are averaged over about 0.1 eV. Its bands overlap so little that this average may be what gives it most of them, so they and the Sommerfeld coefficient are only rough.", "The crystal's relaxation began in space group Pm with 24 atoms in the primitive cell, and ended within 0.03 Å of the higher symmetry of space group Pmn2_1.", "Through its 6 Se, each Fe shares edges with 4 Fe and 2 Ta. Through its 6 Se, each Ta shares edges with 2 Fe and 4 Ta.", "The strongest bonds, judged by their lengths, form layers, and the shortest contact between those is Se–Se at 3.59 Å.", "No other structure of this formula was found to lie lower.", "The magnetic order is undecided, since the lowest states are too close to rank with confidence.", "It has no gap, as the valence and conduction bands overlap, by at least 0.08 eV.", "With spin–orbit coupling it has no gap, as the valence and conduction bands overlap by at least 0.04 eV. Without it there is none, as they overlap by at least 0.08 eV. The two overlaps come from different k-points, so a change in them needn't all be the coupling's.", "Its bands, in r²SCAN+rVV10, touch or overlap only slightly, and that functional can close a real gap."]}, "run_times": {"relaxation_and_ground_state": ["The learned potential PET-OMat, first guess at the structure, which DFT may not use (24 atoms): 12 s on 4 vCPUs (AMD EPYC).", "r²SCAN+rVV10 single point, 31 runs: from 25 s (24 atoms, 108 k-points, light settings) to 4.7 min (96 atoms, 24 k-points, spin-polarised, light settings) on 16 vCPUs, summing to 50 min.", "r²SCAN+rVV10 relaxation, 11 runs: from 42 s (24 atoms, 36 k-points, spin-polarised, 2 steps) to 6.1 min (48 atoms, 100 k-points, spin-polarised, 6 steps) on 16 vCPUs (AMD EPYC), summing to 32 min.", "r²SCAN+rVV10 single point with band energies, 3 runs (48 atoms, 100 k-points, spin-polarised): from 5.6 min (bands at 22 k-points) to 7.6 min (bands at 68 k-points) on 16 vCPUs (AMD EPYC), summing to 19 min.", "r²SCAN+rVV10 single point with density of states (48 atoms, 24 k-points, 192-point k-mesh for the density of states, spin-polarised): 11 min on 16 vCPUs (AMD EPYC).", "r²SCAN+rVV10+SOC single point with density of states (48 atoms, 24 k-points, 192-point k-mesh for the density of states): 2.9 h on 16 vCPUs (AMD EPYC).", "r²SCAN+rVV10+SOC single point with band energies (48 atoms, 24 k-points, bands at 16 k-points): 7.5 min on 16 vCPUs (AMD EPYC).", "Together these used 78 vCPU-hours."]}}